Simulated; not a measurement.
{"material": "Ir(001) on LaAlO₃(10−14) (rhombohedral perovskite structure)", "family": "metal films on oxides and halides", "design": {"metal": "Ir(001)", "substrate": "LaAlO3(10-14)"}, "interface": "Ir(001) on LaAlO₃(10−14) (rhombohedral perovskite structure)", "metal_structure": "fcc", "model": "A clean film on a clean face, at 0 K. It is strained to a common cell with at least six of its atoms to a layer, and never to a smaller one or a multiple of that, even where the two lattices match, so it usually meets the face at many different sites. The work of adhesion is the work to part them, or twice the metal's surface energy if that is less. The contact angle follows from it by the Young–Dupré equation.", "method": "r²SCAN+rVV10 with PAW at 450 eV, in the DFT code. The learned potential PET-MAD searched for the face's reconstruction and the film's placing, and DFT relaxed the lowest that it found, with the ceramic's lower half held and the film's outer layers rigid. There is no dipole correction. Each material's crystal and surface energy, and an insulator's band edges, were calculated once beforehand, and aren't among this design's timed runs.", "check_against_measurements": {"summary": "The work of adhesion was compared with published wetting, mostly read at second hand (Harding 1970, Ogino 1973, Li 1992, Gladkikh 2015, and others). Nearly all is of liquid drops, whose works were divided by 0.78, the median ratio of the liquids' measured tensions to the calculated surface energies. On 46 pairs, changes were 0.73 J/m² off, against 0.84 for predicting none, but changes of substrate alone were no better than predicting none, and Fe, Co and Ni on silica came out about 1 J/m² too low. So the least change is supported only for a change of metal. A single contact angle, fitted to all pairs, does better, at 0.60. Pairs that reacted in the laboratory were left out, though some are allowed here, such as Ti on MgO. The angle was not scored, and the height and the barrier are unchecked. Three pairs that were found later, on Y₂O₃ and BaTiO₃, were missed by 0.4 to 0.6 J/m², and leave those figures nearly as they are. Only 16 of the listed crystals were compared, so the rest are unchecked, as are films of Sb, Bi and compounds.", "properties": {"work of adhesion": {"bar": "missed, with an error in a change of 0.73 J/m² where at most 0.45 was allowed, and 73% of signs right where 80% were needed", "least_change_taken_as_resolved": "0.8 J/m²"}}, "failed": {"a work of adhesion's change between two substrates": "an error in a change of 0.68 J/m², against a bar of 0.45 and 0.60 for predicting no change"}}, "known_limit": "The work to part is the strained film's, while the metal's surface energy is the unstrained one. The contact angle, the cap on the work of adhesion and any interface energy therefore mix the two, and may be biased where the strain changes the film's area by over 5%, as it does in this cell. The size of that bias wasn't calculated.", "work_of_adhesion_J_per_m2": 1.6, "work_to_part_J_per_m2": 1.6, "work_to_part_before_sides_relax_J_per_m2": 1.99, "work_to_part_by_PET_MAD_J_per_m2": 0.87, "given_back_as_sides_relax_J_per_m2": {"film": 0.14, "ceramic": 0.25}, "contact_angle_degrees": 123, "metal_surface_energy_J_per_m2": 3.55, "ceramic_surface_energy_mean_of_both_faces_J_per_m2": 1.85, "first_layer_above_highest_ceramic_atom_angstrom": 2.0, "first_layer_to_nearest_ceramic_atom": {"Ir–O": {"least_angstrom": 2.02, "mean_angstrom": 2.74, "film_atoms": 12, "film_atoms_near_the_least": 4, "near_means_within_angstrom": 0.35}, "Ir–La": {"least_angstrom": 3.04, "mean_angstrom": 3.57, "film_atoms": 12, "film_atoms_near_the_least": 2, "near_means_within_angstrom": 0.35}, "Ir–Al": {"least_angstrom": 3.18, "mean_angstrom": 3.71, "film_atoms": 12, "film_atoms_near_the_least": 4, "near_means_within_angstrom": 0.35}}, "in_the_top_angstrom_of_a_cell_of_the_bare_face": "4 O and 2 La", "area_angstrom2": 81.0, "film_principal_strains": [-0.0137, -0.0693], "angle_as_laid_between_film_shortest_in_plane_bond_and_face_shortest_repeat_degrees": 46.7, "k_mesh": [4, 3, 1], "electron_barrier_with_HSE06_edges_eV": 2.27, "ceramic_HSE06_gap_on_its_mesh_eV": 5.29, "barrier_range_over_the_middle_atoms_eV": 0.26, "barrier_definition": "The bulk's HSE06 conduction edge, lined up on the electrostatic potential at the slab's middle atoms, less the slab's r²SCAN+rVV10 Fermi level. The range is the span of those atoms' line-ups. That span is between single sites of a thin, relaxed slab, and isn't the mean's error. In 173 test designs the innermost atoms alone moved the mean by at most about 0.25 eV.", "bulk_HSE06_and_r2SCAN_edges_seconds_on_16_CPUs": 36, "crystals": ["LaAlO₃ is indexed in R-3c, with a = 5.353 Å, c = 13.077 Å, as DFT relaxed it. It started from the Crystallography Open Database's entry 1521190, which PET-MAD relaxed first."], "structure_relaxed_by_PET_MAD": {"cell_angstrom": [[-6.174, -4.37, 0.0], [6.185, -8.739, 0.0], [0.0, 0.0, 28.976]], "elements": ["O", "O", "O", "O", "La", "La", "Al", "Al", "Al", "Al", "La", "La", "O", "O", "O", "O", "O", "O", "O", "O", "O", "O", "O", "O", "La", "La", "La", "La", "Al", "Al", "Al", "Al", "O", "O", "O", "O", "O", "O", "O", "O", "O", "O", "O", "O", "La", "La", "La", "La", "Al", "Al", "Al", "Al", "O", "O", "O", "O", "O", "O", "O", "O", "O", "O", "O", "O", "La", "La", "Al", "Al", "La", "La", "Al", "Al", "O", "O", "O", "O", "O", "O", "O", "O", "Ir", "Ir", "Ir", "Ir", "Ir", "Ir", "Ir", "Ir", "Ir", "Ir", "Ir", "Ir", "Ir", "Ir", "Ir", "Ir", "Ir", "Ir", "Ir", "Ir", "Ir", "Ir", "Ir", "Ir", "Ir", "Ir", "Ir", "Ir", "Ir", "Ir", "Ir", "Ir", "Ir", "Ir", "Ir", "Ir", "Ir", "Ir", "Ir", "Ir", "Ir", "Ir", "Ir", "Ir", "Ir", "Ir", "Ir", "Ir"], "positions_angstrom": [[-2.1, -3.542, 5.5], [0.993, -7.912, 5.5], [-4.033, -7.357, 5.5], [-0.94, -11.727, 5.5], [-3.088, -5.456, 6.442], [0.005, -9.826, 6.442], [-3.198, -8.553, 6.59], [-0.106, -12.923, 6.59], [0.142, -6.727, 6.59], [-2.95, -2.358, 6.59], [0.008, -3.283, 6.442], [3.1, -7.653, 6.442], [-4.602, -3.309, 6.476], [-1.509, -7.679, 6.476], [1.528, -5.425, 6.476], [4.621, -9.794, 6.476], [-0.852, -5.405, 7.612], [2.24, -9.774, 7.612], [0.799, -1.192, 7.612], [3.892, -5.561, 7.612], [-2.338, -3.126, 8.087], [0.755, -7.495, 8.087], [-3.719, -7.72, 8.087], [-0.627, -12.09, 8.087], [1.563, -5.452, 9.212], [4.655, -9.821, 9.212], [-1.523, -7.638, 9.212], [-4.616, -3.268, 9.212], [-1.523, -4.365, 9.183], [1.569, -8.734, 9.183], [-4.617, -6.54, 9.183], [-1.524, -10.909, 9.183], [0.078, -3.355, 9.175], [3.17, -7.725, 9.175], [-3.133, -5.365, 9.175], [-0.04, -9.735, 9.175], [0.663, -1.079, 10.459], [3.755, -5.448, 10.459], [-0.791, -5.57, 10.459], [2.301, -9.94, 10.459], [-2.165, -3.263, 10.608], [0.928, -7.633, 10.608], [-3.792, -7.511, 10.608], [-0.699, -11.88, 10.608], [-3.069, -5.446, 11.844], [0.039, -9.808, 11.844], [0.032, -3.254, 11.841], [3.112, -7.634, 11.843], [-3.055, -8.726, 11.89], [0.036, -13.096, 11.868], [0.025, -6.534, 11.89], [-3.068, -2.165, 11.868], [-4.546, -3.348, 11.867], [-1.448, -7.723, 11.886], [1.507, -5.352, 11.888], [4.604, -9.729, 11.869], [-0.87, -5.381, 13.022], [2.226, -9.732, 13.026], [0.835, -1.216, 13.026], [3.909, -5.582, 13.022], [-3.696, -7.715, 13.494], [-0.622, -12.073, 13.386], [-2.324, -3.128, 13.384], [0.765, -7.474, 13.492], [1.577, -5.413, 14.663], [4.668, -9.802, 14.557], [-1.473, -4.415, 14.416], [1.648, -8.813, 14.529], [-1.485, -7.634, 14.668], [-4.596, -3.261, 14.559], [-4.668, -6.437, 14.528], [-1.557, -10.843, 14.416], [0.042, -3.266, 14.482], [3.182, -7.708, 14.49], [-3.114, -5.359, 14.493], [0.031, -9.799, 14.485], [-5.601, -5.151, 15.553], [-2.352, -9.744, 15.597], [-0.698, -5.531, 15.596], [2.554, -10.12, 15.548], [0.55, -10.552, 17.661], [-2.538, -12.749, 17.663], [0.038, -13.098, 17.392], [2.604, -13.462, 17.66], [-3.057, -15.295, 17.369], [-0.485, -15.641, 17.661], [2.102, -16.026, 17.58], [4.668, -16.382, 17.72], [-0.981, -18.21, 17.559], [1.582, -18.563, 17.719], [-2.04, -10.182, 17.556], [-5.123, -12.36, 17.582], [-0.488, -9.11, 19.596], [-3.555, -11.282, 19.593], [-0.982, -11.663, 19.471], [1.577, -12.006, 19.596], [-4.082, -13.83, 19.547], [-1.51, -14.191, 19.602], [1.062, -14.553, 19.547], [3.64, -14.902, 19.594], [-2.038, -16.718, 19.469], [0.533, -17.099, 19.592], [3.122, -17.465, 19.6], [0.04, -19.656, 19.599], [0.545, -10.549, 21.559], [-2.542, -12.733, 21.559], [0.033, -13.098, 21.559], [2.607, -13.462, 21.559], [-3.054, -15.282, 21.559], [-0.48, -15.646, 21.559], [2.094, -16.01, 21.559], [4.669, -16.375, 21.559], [-0.992, -18.195, 21.559], [1.582, -18.559, 21.559], [-2.029, -10.184, 21.559], [-5.116, -12.369, 21.559], [-0.485, -9.092, 23.476], [-3.572, -11.277, 23.476], [-0.998, -11.641, 23.476], [1.576, -12.005, 23.476], [-4.085, -13.826, 23.476], [-1.511, -14.19, 23.476], [1.064, -14.554, 23.476], [3.638, -14.918, 23.476], [-2.023, -16.739, 23.476], [0.551, -17.103, 23.476], [3.125, -17.467, 23.476], [0.038, -19.652, 23.476]]}, "structure_relaxed_by_DFT": {"cell_angstrom": [[-6.174, -4.37, 0.0], [6.185, -8.739, 0.0], [0.0, 0.0, 28.976]], "elements": ["O", "O", "O", "O", "La", "La", "Al", "Al", "Al", "Al", "La", "La", "O", "O", "O", "O", "O", "O", "O", "O", "O", "O", "O", "O", "La", "La", "La", "La", "Al", "Al", "Al", "Al", "O", "O", "O", "O", "O", "O", "O", "O", "O", "O", "O", "O", "La", "La", "La", "La", "Al", "Al", "Al", "Al", "O", "O", "O", "O", "O", "O", "O", "O", "O", "O", "O", "O", "La", "La", "Al", "Al", "La", "La", "Al", "Al", "O", "O", "O", "O", "O", "O", "O", "O", "Ir", "Ir", "Ir", "Ir", "Ir", "Ir", "Ir", "Ir", "Ir", "Ir", "Ir", "Ir", "Ir", "Ir", "Ir", "Ir", "Ir", "Ir", "Ir", "Ir", "Ir", "Ir", "Ir", "Ir", "Ir", "Ir", "Ir", "Ir", "Ir", "Ir", "Ir", "Ir", "Ir", "Ir", "Ir", "Ir", "Ir", "Ir", "Ir", "Ir", "Ir", "Ir", "Ir", "Ir", "Ir", "Ir", "Ir", "Ir"], "positions_angstrom": [[-2.1, -3.542, 5.5], [0.993, -7.912, 5.5], [-4.033, -7.357, 5.5], [-0.94, -11.727, 5.5], [-3.088, -5.456, 6.442], [0.005, -9.826, 6.442], [-3.198, -8.553, 6.59], [-0.106, -12.923, 6.59], [0.142, -6.727, 6.59], [-2.95, -2.358, 6.59], [0.008, -3.283, 6.442], [3.1, -7.653, 6.442], [-4.602, -3.309, 6.476], [-1.509, -7.679, 6.476], [1.528, -5.425, 6.476], [4.621, -9.794, 6.476], [-0.852, -5.405, 7.612], [2.24, -9.774, 7.612], [0.799, -1.192, 7.612], [3.892, -5.561, 7.612], [-2.338, -3.126, 8.087], [0.755, -7.495, 8.087], [-3.719, -7.72, 8.087], [-0.627, -12.09, 8.087], [1.563, -5.452, 9.212], [4.655, -9.821, 9.212], [-1.523, -7.638, 9.212], [-4.616, -3.268, 9.212], [-1.523, -4.365, 9.183], [1.569, -8.734, 9.183], [-4.617, -6.54, 9.183], [-1.524, -10.909, 9.183], [0.078, -3.355, 9.175], [3.17, -7.725, 9.175], [-3.133, -5.365, 9.175], [-0.04, -9.735, 9.175], [0.663, -1.079, 10.459], [3.755, -5.448, 10.459], [-0.791, -5.57, 10.459], [2.301, -9.94, 10.459], [-2.165, -3.263, 10.608], [0.928, -7.633, 10.608], [-3.792, -7.511, 10.608], [-0.699, -11.88, 10.608], [-3.066, -5.456, 11.848], [0.038, -9.804, 11.848], [0.039, -3.26, 11.848], [3.108, -7.633, 11.848], [-3.056, -8.725, 11.892], [0.037, -13.096, 11.86], [0.027, -6.536, 11.891], [-3.066, -2.165, 11.86], [-4.543, -3.349, 11.861], [-1.448, -7.721, 11.883], [1.509, -5.353, 11.883], [4.603, -9.726, 11.861], [-0.864, -5.378, 13.018], [2.235, -9.737, 13.031], [0.833, -1.21, 13.03], [3.914, -5.582, 13.019], [-3.703, -7.71, 13.477], [-0.623, -12.074, 13.373], [-2.321, -3.128, 13.373], [0.77, -7.484, 13.477], [1.573, -5.42, 14.663], [4.67, -9.806, 14.514], [-1.474, -4.414, 14.401], [1.657, -8.827, 14.542], [-1.49, -7.639, 14.663], [-4.596, -3.26, 14.514], [-4.674, -6.427, 14.541], [-1.554, -10.848, 14.401], [0.026, -3.252, 14.48], [3.195, -7.719, 14.486], [-3.118, -5.345, 14.485], [0.041, -9.819, 14.481], [-5.62, -5.113, 15.545], [-2.349, -9.748, 15.571], [-0.702, -5.53, 15.57], [2.582, -10.156, 15.547], [0.532, -10.538, 17.625], [-2.55, -12.711, 17.625], [0.031, -13.1, 17.422], [2.619, -13.47, 17.626], [-3.055, -15.274, 17.428], [-0.473, -15.662, 17.624], [2.106, -16.024, 17.544], [4.668, -16.371, 17.707], [-0.973, -18.221, 17.524], [1.582, -18.558, 17.708], [-2.047, -10.152, 17.525], [-5.128, -12.351, 17.543], [-0.483, -9.108, 19.548], [-3.557, -11.283, 19.552], [-0.984, -11.659, 19.452], [1.577, -12.003, 19.534], [-4.085, -13.824, 19.496], [-1.511, -14.187, 19.53], [1.062, -14.551, 19.497], [3.634, -14.898, 19.551], [-2.038, -16.716, 19.452], [0.535, -17.092, 19.55], [3.123, -17.462, 19.56], [0.04, -19.652, 19.56], [0.545, -10.546, 21.541], [-2.542, -12.731, 21.541], [0.033, -13.095, 21.541], [2.607, -13.459, 21.541], [-3.054, -15.28, 21.541], [-0.48, -15.644, 21.541], [2.094, -16.008, 21.541], [4.669, -16.372, 21.541], [-0.992, -18.193, 21.541], [1.582, -18.557, 21.541], [-2.029, -10.182, 21.541], [-5.116, -12.367, 21.541], [-0.485, -9.09, 23.458], [-3.572, -11.274, 23.458], [-0.998, -11.638, 23.458], [1.576, -12.003, 23.458], [-4.085, -13.823, 23.458], [-1.511, -14.187, 23.458], [1.064, -14.552, 23.458], [3.638, -14.916, 23.458], [-2.023, -16.736, 23.458], [0.551, -17.1, 23.458], [3.125, -17.465, 23.458], [0.038, -19.649, 23.458]]}, "run_times": ["search of a film's placings with PET-MAD (128 atoms): 104 s on 16 vCPUs (AMD EPYC).", "r²SCAN+rVV10 relaxation of a slab, 5 runs (48 to 128 atoms): 63 to 1,175 s each on 16 vCPUs (AMD EPYC, Intel Xeon).", "r²SCAN+rVV10 levels of a slab (128 atoms): 129 s on 16 vCPUs (Intel Xeon)."]}